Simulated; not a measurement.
{"formula": "Pd8Si2As", "space_group": "C2/m", "property": "electric field gradients and quadrupole couplings", "method": {"name": "r²SCAN", "program": "dft", "known_error": "In our tests on 74 crystals, 83 quadrupole couplings of various elements lay typically 10% from the measured ones, and within 25% four times in five, though small ones can be far off."}, "notes": ["The gradients are for atoms at rest. Vzz is the tensor's principal value of largest size. A coupling is the size of eQVzz/h, for the isotope's tabulated quadrupole moment Q (Stone, IAEA, INDC(NDS)-0833, 2021). A site's number counts its element's sites in the structure's order."], "caution": "Some of these results are doubtful; see the notes after them.", "structure": {"cell": {"a": 14.698, "b": 3.986, "c": 5.813, "beta": 107.91}, "sites": [["Pd", "4i", 0.0928, 0, 0.4615], ["Pd", "4i", 0.1718, 0, 0.9681], ["Pd", "4i", 0.2947, 0, 0.6819], ["Pd", "4i", 0.4671, 0, 0.2223], ["Si", "4i", 0.318, 0, 0.3025], ["As", "2a", 0, 0, 0]], "relaxed_in": "r²SCAN", "starting_structure": "a calculated one from the Alexandria database"}, "values": {"sites": {"Pd1": {"Vzz_1e21_V_per_m2": null}, "Pd2": {"Vzz_1e21_V_per_m2": null}, "Pd3": {"Vzz_1e21_V_per_m2": null}, "Pd4": {"Vzz_1e21_V_per_m2": null}, "Si": {"Vzz_1e21_V_per_m2": 0.89, "asymmetry": 0.95}, "As": {"Vzz_1e21_V_per_m2": 4.66, "asymmetry": 0.28, "Vzz_axis": "at 81° to its shortest bond (to Pd)", "isotope": "75As", "quadrupole_coupling_size_MHz": 35.0, "highest_NQR_line_MHz": 17.7}}}, "ground_state": {"method": "r²SCAN", "program": "dft", "energy_above_hull_meV_per_atom": 7, "magnetic_order": "none"}, "notes_on_the_results": {"notes": ["In 10²¹ V/m², Vzz comes out as −3.66 (asymmetry 0.78) at Pd1, −1.75 (asymmetry 0.40) at Pd2, +2.17 (asymmetry 0.10) at Pd3 and +6.96 (asymmetry 0.52) at Pd4. That isn't given as a value, since it's what is left of large parts that cancel, on which our codes have disagreed.", "At As, a coarser mesh of k-points changes the gradient by 5%.", "By Löwdin's projections, As's p orbital along the axis of Vzz holds 1.16 electrons, and the two across it 1.19 each on average. These counts move charge from anions to cations, so they compare only between sites with like neighbours, and to about 0.03 electron. In our tests an imbalance of under 0.2 electron followed the gradient poorly.", "At Si, a coarser mesh of k-points may change the gradient by up to a quarter, or by 0.04 × 10²¹ V/m² where it is small.", "Where the asymmetry is near 1, Vzz's sign and axis say little."]}, "run_times": {"this_property": ["r²SCAN single point with electric field gradients, 2 runs (11 atoms): 14 s (588 k-points) and 28 s (1,296 k-points) on 16 vCPUs (AMD EPYC).", "r²SCAN single point (11 atoms, 588 k-points): 20 s on 16 vCPUs (AMD EPYC).", "Together these used 17 vCPU-minutes."]}}